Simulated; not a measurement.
{"formula": "Y2MnScS6", "space_group": "P2_1/c", "property": "band gap and magnetic moments under pressure", "method": {"name": "r²SCAN, from cells of slightly less and more volume with the shape and atoms relaxed, at 0 K", "program": "dft", "known_error": "In our tests of r²SCAN on nine mostly stiff crystals without moments, the gap's dE/d ln V was on average 1.0 eV from the measured one and its dE/dP 7 meV per GPa, though a soft crystal's error per GPa can be many times that, and those tests say nothing of a magnet's slopes."}, "notes": ["The remaining notes are on the crystal's structure and ground state.", "r²SCAN can choose the wrong magnetic order, or give one to a crystal that really has none."], "caution": "Some of these results are doubtful; see the notes after them.", "values": {"gap_slope_with_pressure_meV_per_GPa": -5.8, "gap_slope_with_log_volume_eV": 0.46, "least_direct_gap_slope_with_log_volume_eV": null, "log_moment_slope_with_log_volume": 0.36, "hydrostatic_bulk_modulus_GPa": 79.1}, "structure": {"cell": {"a": 6.301, "b": 7.052, "c": 11.114, "beta": 124.51}, "sites": [["Y", "4e", 0.2082, 0.1074, 0.749], ["Mn", "2a", 0, 0, 0], ["Sc", "2d", 0.5, 0, 0.5], ["S", "4e", 0.1062, 0.179, 0.4318], ["S", "4e", 0.2554, 0.6745, 0.4398], ["S", "4e", 0.3774, 0.0398, 0.2391]], "relaxed_in": "r²SCAN", "starting_structure": "a calculated one from the Alexandria database"}, "ground_state": {"method": "r²SCAN", "program": "dft", "energy_above_hull_meV_per_atom": 36, "band_gap_eV": 0.58, "magnetic_order": "antiferromagnetic"}, "notes_on_the_results": {"notes": ["With 2% less and more volume (steps of 0.02 in ln V), and the shape and atoms relaxed, in the same magnetic order, the pressure changes by +1.65 and −1.52 GPa, which is a bulk modulus of 79.1 GPa. Each 1% of volume changes a by 0.42%, b by 0.22% and c by 0.45%, and the angles too.", "The r²SCAN gap changes by −10 meV when squeezed and by +9 meV when stretched, so dE/d ln V is 0.46 eV and dE/dP is −5.8 meV per GPa.", "The least direct gap changes by −8 meV when squeezed and by −19 meV when stretched. Those make no single slope. The squeezed side alone gives a dE/d ln V of 0.41 eV and the stretched side −0.96, and neither counts as a result.", "The integral of the spin density's size, which is 0.45 μB per atom, changes by −0.70% when squeezed and by +0.72% when stretched, so d ln m/d ln V is 0.36.", "A slope of under 1 eV in the volume is within the method's error, so even its sign is unsure.", "The remaining notes are on the crystal's structure and ground state.", "In rougher runs, whose k-points may differ, another magnetic order lies only 0.5 meV per Mn above the one that is given, and has a gap in r²SCAN that is about 0.4 eV narrower.", "Without a U, the gap in r²SCAN of a compound with moments on an open d shell can be several times too narrow."]}, "run_times": {"this_property": ["r²SCAN relaxation in a fixed cell, 11 runs (40 atoms, 48 k-points, spin-polarised): from 89 s (3 steps) to 2.9 min (5 steps) on 16 vCPUs, summing to 23 min.", "r²SCAN single point with band energies, 3 runs (40 atoms, 48 k-points, bands at 55 k-points, spin-polarised): 81 to 94 s each on 16 vCPUs (AMD EPYC), summing to 4.4 min.", "Together these used 7.2 vCPU-hours."]}}